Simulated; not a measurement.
{"formula": "Ca4Hf4O11", "space_group": "Pm", "property": "surface energy and band edges", "of": {"face": "(1 0 -1)", "terminations": ["2 Ca, with 4 O at 0.20 Å beneath it as cut", "O, with 2 O at 0.18 Å and 4 Hf at 0.56 Å beneath it as cut"]}, "method": {"name": "r²SCAN on a slab", "program": "dft"}, "notes": ["The cut breaks 14.1 Ca–O (2.34 to 2.80 Å) and 6.3 Hf–O (2.08 Å) bonds per nm², for the two new faces together.", "The slab's two sides differ, so its energy and stress are their means, and any pair of numbers is in the order of the terminations.", "The slab is bare and stoichiometric. A learned potential (PET-OMat) chose its cut.", "The values leave out spin–orbit coupling."], "caution": "Some of these results are doubtful; see the notes after them.", "structure": {"cell": {"a": 5.575, "b": 7.962, "c": 5.728, "beta": 89.97}, "sites": [["Ca", "1a", 0, 0, 0], ["Ca", "1a", 0.4799, 0, 0.4953], ["Ca", "1b", 0.4967, 0.5, 0.5778], ["Ca", "1b", 0.9656, 0.5, 0.0968], ["Hf", "2c", 0.4896, 0.2503, 0.0442], ["Hf", "2c", 0.989, 0.2503, 0.547], ["O", "1a", 0.5932, 0, 0.0866], ["O", "1a", 0.8892, 0, 0.5868], ["O", "1b", 0.0859, 0.5, 0.5077], ["O", "2c", 0.1902, 0.1968, 0.2475], ["O", "2c", 0.293, 0.1988, 0.7482], ["O", "2c", 0.69, 0.2998, 0.344], ["O", "2c", 0.789, 0.3025, 0.8454]], "relaxed_in": "r²SCAN", "starting_structure": "a calculated one from the Open Quantum Materials Database", "slab": {"atoms": 95, "thickness_A": 20.0, "surface_cell": {"a": 7.96, "b": 8.0, "gamma": 90.0}}}, "values": {"mean_surface_energy_J_per_m2": null, "ionisation_energy_eV": null, "electron_affinity_eV": null}, "ground_state": {"method": "r²SCAN", "program": "dft", "energy_above_hull_meV_per_atom": 68, "magnetic_order": "none"}, "notes_on_the_results": {"notes": ["Those differ slightly, which adds to the error of any difference between the runs, and can by itself fail a check.", "As cut, the slab has an electric field inside, from a polar cut or from charge that passes between its sides, and it wasn't relaxed. Another termination of this face needn't have one. Such a field tilts a slab's levels, and makes its energy depend on its thickness. So its figures are unreliable, and none is given as a value.", "The remaining notes are on the crystal's structure and ground state.", "At its size, the gap in r²SCAN is typically 20 to 40% too narrow, by our tests, and can be under half the real one."], "on_the_method": {"known_error": "None applies, since it gives no value."}}, "run_times": {"this_property": ["The learned potential PET-OMat, first guess at the structure, which DFT may not use (19 atoms): 12 s on 4 vCPUs (AMD EPYC).", "The learned potential PET-OMat, screening and relaxations of candidate slabs, 5 runs (at most 128 atoms): from 2.7 min (1 face) to 13 min (13 faces) on 16 vCPUs (AMD EPYC), summing to 28 min.", "r²SCAN single point, 26 runs: from 15 s (19 atoms, 140 k-points) to 6.2 min (114 atoms, 35 k-points, cell with vacuum) on 16 vCPUs (AMD EPYC), summing to 56 min.", "r²SCAN single point, 7 runs: from 32 s (19 atoms, 150 k-points) to 5.5 min (76 atoms, 16 k-points, cell with vacuum) on 4 vCPUs, summing to 20 min.", "r²SCAN relaxation in a fixed cell (38 atoms, 16 k-points, cell with vacuum, 7 steps): 4.7 min on 4 vCPUs (Intel Xeon Platinum 8124M).", "r²SCAN relaxation in a fixed cell, 3 runs (cell with vacuum): from 73 s (76 atoms, 9 k-points, 10 steps) to 3.0 min (114 atoms, 9 k-points, 8 steps) on 16 vCPUs, summing to 5.5 min.", "r²SCAN single point with band energies, 2 runs (cell with vacuum): 2.6 min (57 atoms, 30 k-points, bands at 38 k-points) and 6.0 min (114 atoms, 16 k-points, bands at 20 k-points) on 16 vCPUs (AMD EPYC).", "r²SCAN single point with band energies, 2 runs (19 atoms, bands at 1 k-point): 23 s (64 k-points) and 27 s (84 k-points) on 4 vCPUs (AMD EPYC).", "HSE06 single point (19 atoms, 64 k-points): 50 s on 16 vCPUs (AMD EPYC).", "HSE06 single point, 2 runs (9 k-points, cell with vacuum): 82 s (38 atoms) and 9.1 min (76 atoms) on 16 vCPUs (AMD EPYC).", "r²SCAN single point, 2 runs (95 atoms, cell with vacuum): 7.6 min (16 k-points) and 18 min (49 k-points) on 16 vCPUs (AMD EPYC).", "Together these used 38 vCPU-hours.", "These runs were for 10 cuts of its faces together."]}}